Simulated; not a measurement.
{"formula": "Sc4AsTe3", "space_group": "Cmmm", "property": "phonon-limited electrical resistivity", "method": {"name": "Harmonic phonons and their coupling to the electrons by linear response in PBEsol, with spin–orbit coupling, and then the Boltzmann equation, whose result our own script scales to the converged plasma energy", "program": "dft", "known_error": "In our tests on 16 heavy metals it gave 0.6 to 1.3 times the measured resistivities, and typically 0.85 times."}, "notes": ["The mesh of phonons stands for a supercell 11 Å wide. The electrons' smearing of 0.4 eV, with which the phonons were calculated, can hide a weak charge-density wave. For the sums over the Fermi surface, the phonons and their coupling were interpolated onto a much denser mesh.", "The resistivity that is given without an axis is the inverse of the conductivity's mean over directions, the mean free path is a mean too, and the plasma energy a root mean square.", "Spin fluctuations are left out, and if they are strong here they would add to the resistivity.", "In our tests on 19 superconductors, which were without spin–orbit coupling, λ in PBEsol missed the value inferred from experiment by a factor of 1.4 on average.", "It's in PBEsol since we don't run r²SCAN's linear response with spin–orbit coupling."], "caution": "Some of these results are doubtful; see the notes after them.", "values": {"resistivity_300K_microohm_cm": 40, "resistivity_by_axis_300K_microohm_cm": {"a": 53, "b": 38, "c": 34}, "resistivity_rise_300K_percent_per_K": 0.36, "resistivity_77K_microohm_cm": 6.6, "resistivity_of_8nm_wire_along_best_of_three_axes_300K_microohm_cm": 54, "current_weighted_mean_free_path_300K_nm": 5.6, "drude_lifetime_300K_fs": 12, "electronic_thermal_conductivity_by_wiedemann_franz_300K_W_per_m_K": 18, "plasma_energy_eV": 3.1, "plasma_energy_by_axis_eV": {"a": 2.7, "b": 3.2, "c": 3.5}, "root_mean_square_fermi_speed_1e6_m_per_s": 0.4, "states_of_both_spins_at_fermi_level_per_eV_per_atom": 0.55, "electron_phonon_coupling_lambda": 0.31, "transport_electron_phonon_coupling": 0.35, "phonon_energy_below_which_half_of_the_transport_coupling_lies_meV": 15, "phonon_energy_below_which_half_of_the_resistivity_at_77K_lies_meV": 11}, "structure": {"cell": {"a": 8.269, "b": 11.612, "c": 4.052}, "sites": [["Sc", "4g", 0.2818, 0, 0], ["Sc", "4j", 0, 0.2705, 0.5], ["As", "2c", 0.5, 0, 0.5], ["Te", "2d", 0, 0, 0.5], ["Te", "4e", 0.25, 0.25, 0]], "relaxed_in": "r²SCAN", "starting_structure": "a calculated one from the Alexandria database"}, "ground_state": {"method": "r²SCAN", "program": "dft", "energy_above_hull_meV_per_atom": 49, "magnetic_order": "none"}, "notes_on_the_results": {"notes": ["The values aren't for the structure given, but for the one to which it relaxes again in PBEsol without spin–orbit coupling, where its volume is 4.0% smaller.", "In μΩ cm, the resistivity is 1207 times the transport coupling, λ_tr, over the square of the plasma energy in eV, times 0.96 for how fully 300 K excites the phonons, and times 0.97 for the rest: the current favours the states that scatter least, and the bands change within kT of the Fermi level. The rise with temperature and the value at 77 K are by Ziman's formula, which at 77 K lay 10 to 80% above the full Boltzmann equation in our tests.", "The wire is a square one along c, the best of three directions at right angles, whose walls scatter every electron diffusely. Wires in other directions may differ: in our two tests on cubic metals, they gave up to 7% more in NiAl, and about twice as much in ReO₃.", "The mean free path isn't scaled to the converged plasma energy, and its convergence with the mesh for the Fermi surface wasn't checked. With an eighth of the points on the mesh for the Fermi surface, the resistivity comes out 1% lower, and changes by up to 3% along single directions, and the wire's differs by under 1%. The full mesh's density of states is within 3% of the converged one. The phonons' own mesh wasn't refined. The phonons were calculated directly at none of the wavevectors that would double the primitive cell, so an instability there could be missed."]}, "run_times": {"this_property": ["PBEsol single point (8 atoms, 54 k-points): 5 s on 4 vCPUs (Intel Xeon 6975P-C).", "PBEsol single point (8 atoms, 432 k-points): 2 s on one H100 GPU.", "PBEsol relaxation (8 atoms, 224 k-points, 5 steps): 20 s on 4 vCPUs (Intel Xeon Platinum 8488C).", "PBEsol+SOC DFPT electron–phonon coupling with its ground state, Boltzmann resistivity and Eliashberg equations (8 atoms, 243 k-points, 9-point q-mesh, 4,608-point fine k- and q-mesh): 1.8 h on 60 vCPUs (Intel Xeon).", "Together these used 110 vCPU-hours and 2 s of an H100."]}}